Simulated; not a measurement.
{"formula": "BaSr2In2O6", "space_group": "I4/mmm", "property": "spin–orbit splittings at the band edges", "method": {"name": "r²SCAN with spin–orbit coupling", "program": "dft", "known_error": "In our tests on 11 semiconductors with no atom heavier than tellurium, r²SCAN's split-off energies were typically 5% under the measured ones (in Carrier and Wei, arXiv:cond-mat/0403409), while its gaps are usually too narrow, and its spin splittings have had only one test against measurement (Sakano et al., arXiv:1205.3005)."}, "notes": ["The bands, and so the gap, were made self-consistent with spin–orbit coupling, with no atom moved.", "The crystal has an inversion, which with time reversal keeps every level twofold, so no band's spins are split.", "Coordinates of k are in the reciprocal axes of the conventional cell.", "The remaining notes are on the crystal's structure and ground state.", "Another structure of this formula, one from the Materials Project in space group I4mm, lies 40 meV per atom below the crystal.", "The gap of an oxide of Zn, Cd, In or tetravalent Sn in r²SCAN is often half the real one."], "values": {"r²SCAN_gap_without_the_coupling_eV": 1.34, "r²SCAN_gap_with_the_coupling_eV": 1.34, "valence_top_at": "near k = (0.5, 0.5, 0.42)", "conduction_bottom_at": "Γ", "valence_spin_splitting_meV": 0, "valence_spin_splitting_coefficient_α_eV_Å": 0, "conduction_spin_splitting_meV": 0, "conduction_spin_splitting_coefficient_α_eV_Å": 0}, "structure": {"cell": {"a": 4.158, "c": 20.991}, "sites": [["Ba", "2a", 0, 0, 0], ["Sr", "4e", 0, 0, 0.1842], ["In", "4e", 0, 0, 0.3939], ["O", "4e", 0, 0, 0.2962], ["O", "8g", 0, 0.5, 0.0875]], "relaxed_in": "r²SCAN", "starting_structure": "a calculated one from the Open Quantum Materials Database"}, "ground_state": {"method": "r²SCAN", "program": "dft", "energy_above_hull_meV_per_atom": 86, "magnetic_order": "none"}, "notes_on_the_results": {"notes": ["Without the coupling, neither edge is a threefold level that lies clear of the other bands, so no split-off energy is given."]}, "run_times": {"this_property": ["r²SCAN+SOC single point with band energies (11 atoms, 64 k-points, with a search for the band edges over many further k-points): 18 s on 16 vCPUs (AMD EPYC)."]}}